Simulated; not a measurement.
{"material": "Pm-3m LaMg(111) on Pm-3m ScAl₃(111)", "family": "joints between two conductors", "design": {"substrate": "ScAl3", "film": "LaMg", "fit": 1}, "method": "One abrupt interface between two stoichiometric slabs in vacuum, at 0 K, with the film strained to the substrate. Indices are on the axes of each space group's standard setting. Each crystal was relaxed beforehand in r²SCAN+rVV10 in VASP. The learned potential PET-MAD ranked its faces and endings, and with D3 chose the arrangement, and but for magnetic metals and some other magnets set the film's thinning and inner displacements and each slab's far face, which DFT holds as they are. r²SCAN+rVV10 in our DFT code (PAW, 480 eV, dipole correction) relaxed up to 6 Å on each side of the interface, and the same atoms of each slab alone, for up to three pairs of endings. The values are those of the pair with the highest work of separation less the cost of its two cuts, which is the potential's less what the bare slabs gain in DFT.", "check_against_measurements": {"summary": "The works were compared with published values for 30 pairs. The 6 pairs of solid elements, whose values rest on estimated surface energies, were 0.27 J/m² off (root mean square), but the 24 of a metal on a carbide, nitride or boride, mostly measured as liquid drops and then raised by 28% (the median by which the solid metals' calculated surface energies exceed their liquids' measured surface tensions), were 1.3 J/m² too high on average, and their differences hardly beat predicting none (1.15 against 1.26 J/m²). The work functions of 41 faces, nearly all of elements, were 0.31 eV off, and 0.11 eV too low on average. Works between other compounds, and the distance, are unchecked. About a fifth of the library was added after this comparison: most of its magnets, ordered alloys and semimetals, every crystal of over 24 atoms, and those with Pr, Nd or a noble gas.", "properties": {"work of separation": {"bar": "missed, with an error in a change of 1.18 J/m², against a bar of 0.45 and 1.44 for predicting no change", "least_change_taken_as_resolved": "1.45 J/m²"}, "contact potential": {"bar": "missed, with an error in a change of 0.41 eV, against a bar of 0.30 and 0.82 for predicting no change", "least_change_taken_as_resolved": "0.45 eV"}}}, "warnings": ["Nothing tests how far the two crystals would react in time, or whether this interface could be grown. Other faces, endings or oxygen contents can give very different values."], "substrate": {"formula": "ScAl3", "space_group": "Pm-3m", "lattice_lengths_A": [4.079, 4.079, 4.079], "face": "(111)", "cells_in_the_ending": 1, "outer_planes_before_relaxing": "ScAl₃, ScAl₃ at 2.4 Å", "on_the_relaxed_bare_face": "each element's outermost atom lies at a depth of 0.0 Å for Al and 0.2 Å for Sc", "bare_work_function_eV": 4.36}, "film": {"formula": "LaMg", "space_group": "Pm-3m", "lattice_lengths_A": [3.963, 3.963, 3.963], "face": "(111)", "cells_in_the_ending": 1, "outer_planes_before_relaxing": "Mg, La at 1.1 Å, Mg at 2.3 Å", "on_the_relaxed_bare_face": "each element's outermost atom lies at a depth of 0.0 Å for Mg and 1.0 Å for La", "note": "The lattice lengths are the unstrained crystal's, and the bare levels the strained film's.", "bare_work_function_eV": 3.29}, "fit": "1 cell of LaMg(111) on 1 of ScAl₃(111), with [01-1] along [10-1], in 28.8 Å² and 32 atoms; the film is strained by +2.9% and +2.9% in the plane and −0.9% along its normal", "values": {"work_of_separation_J_per_m2": 2.21, "shortest_distance_across_A": 2.81, "contact_potential_eV": -1.06}, "standard_errors": {}, "definitions": {"work_of_separation_J_per_m2": "The energy to part the interface into two relaxed slabs, with the film still strained.", "shortest_distance_across_A": "The shortest distance between an atom of the substrate and one of the film.", "contact_potential_eV": "The film's work function less the substrate's, on the bare faces that join."}, "search": ["the learned potential PET-MAD, with D3's dispersion, relaxed 32 placings of 2 pairs of endings, and has a work of separation of 2.30 J/m² for this one", "ScAl₃ ends, before relaxing and in one cell of its face, in ScAl₃, ScAl₃ at 2.4 Å", "LaMg ends, before relaxing and in one cell of its face, in Mg, La at 1.1 Å, Mg at 2.3 Å"], "other_endings": ["in the same DFT with LaMg ending in La, Mg at 1.1 Å, La at 2.3 Å, which ranks 0.17 J/m² behind: contact potential −1.76 eV and work of separation 2.03 J/m², with a bare work function of 2.60 eV for LaMg and Mg–Al nearest across (its joined cell's furthest atom, of Mg, moved 0.74 Å)"], "bonding": "shortest distance across 2.81 Å (Mg–Al, the film's atom first); contacts within 1.17 times their covalent radii and 0.7 Å of both atoms' shortest: Mg–Al 10.4 per nm² at 2.81 Å, La–Al 10.4 per nm² at 3.26–3.27 Å", "structure": {"cell_A": [[5.769, 0.0, 0.0], [-2.885, 4.996, 0.0], [0.0, 0.0, 38.4]], "symbols": "Sc Al Al Al Sc Al Al Al Sc Al Al Al Sc Al Al Al Sc Al Al Al La Mg La Mg La Mg La Mg La Mg La Mg", "substrate_atoms": 20, "positions_from_the_learned_potential_A": [[-0.0, 3.33, 7.54], [4.31, 0.85, 7.45], [2.88, 3.31, 7.45], [1.46, 0.85, 7.45], [5.77, 0.0, 9.91], [1.45, 2.49, 9.85], [2.88, 0.01, 9.85], [4.31, 2.49, 9.85], [2.88, 1.67, 12.23], [-1.44, 4.16, 12.23], [-0.0, 1.67, 12.23], [1.44, 4.16, 12.23], [0.0, 3.33, 14.52], [4.35, 0.82, 14.62], [2.89, 3.36, 14.62], [1.42, 0.82, 14.62], [2.88, 4.99, 17.24], [1.5, 2.46, 16.84], [2.89, 0.07, 16.84], [4.27, 2.46, 16.84], [0.03, 0.02, 30.95], [2.91, 1.69, 29.98], [0.02, 3.35, 28.94], [0.01, 0.02, 27.76], [2.89, 1.69, 26.63], [0.01, 3.36, 25.51], [0.01, 0.03, 24.38], [2.89, 1.68, 23.18], [0.0, 3.34, 22.29], [0.01, 0.01, 20.86], [2.89, 1.67, 19.63], [-0.0, 3.33, 19.03]], "relaxed_positions_A": [[-0.0, 3.33, 7.54], [4.31, 0.85, 7.45], [2.88, 3.31, 7.45], [1.46, 0.85, 7.45], [5.77, 0.0, 9.91], [1.45, 2.49, 9.85], [2.88, 0.01, 9.85], [4.31, 2.49, 9.85], [2.88, 1.67, 12.23], [-1.44, 4.16, 12.23], [0.0, 1.67, 12.23], [1.44, 4.16, 12.23], [0.0, 3.33, 14.55], [4.34, 0.83, 14.62], [2.89, 3.34, 14.62], [1.44, 0.83, 14.62], [2.9, 4.99, 17.18], [1.51, 2.46, 16.88], [2.9, 0.06, 16.88], [4.28, 2.46, 16.88], [0.02, 0.01, 31.05], [2.9, 1.68, 30.08], [0.01, 3.34, 29.04], [0.0, 0.01, 27.86], [2.89, 1.68, 26.73], [0.0, 3.35, 25.61], [0.0, 0.02, 24.48], [2.88, 1.69, 23.29], [-0.0, 3.35, 22.37], [0.01, 0.0, 20.91], [2.89, 1.67, 19.72], [0.01, 3.33, 19.09]], "largest_force_eV_per_A": 0.011}, "run_times": ["structure search with the learned potential PET-MAD and D3 (32 atoms): 105 s on 16 vCPUs (AMD EPYC).", "r²SCAN+rVV10 relaxation of a slab in our DFT code, 5 runs (12 to 32 atoms): 34 to 148 s each on 16 vCPUs (Intel Xeon).", "r²SCAN+rVV10 single point of a slab in our DFT code, 5 runs (12 to 32 atoms): 10 to 50 s each on 16 vCPUs (Intel Xeon)."]}